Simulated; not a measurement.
{"formula": "Ag6SiF12", "space_group": "R-3", "property": "phonon spectrum", "method": {"name": "harmonic phonons by finite displacements in r²SCAN", "program": "The DFT code for the forces and phonopy 4.13 for the interpolation, with our own scripts for the force constants and sums", "known_error": "In our tests on crystals that r²SCAN makes magnetic metals, the highest optical frequency at Γ, without any longitudinal shift, was typically 4% from the measured one and at worst 19% (12 crystals), but it gave a stable ferromagnet (hcp Co) a large imaginary mode in two programs."}, "notes": ["The force constants are from frozen waves at 4 distinct wavevectors, on a superlattice that is at least 13 Å across. The softest waves were calculated again with more k-points.", "The electrons are smeared by 0.15 eV, which weakens any anomaly that comes from the Fermi surface.", "The sums over the modes are given whether or not the crystal survives to each temperature, and leave out anharmonicity, thermal expansion, the electrons' part and the spins' part.", "The k-points can move a metal's low modes far: in our tests a denser mesh raised one by half in one metal, and made a large imaginary one real in another.", "The spectrum is that of this magnetic state, and weak moments that the real metal lacks could hide an instability.", "An instability that the Fermi surface causes between the calculated wavevectors could be missed, as could a weak one to a uniform strain.", "The Debye temperature is that of a Debye spectrum with the same mean frequency, and can lie far from the usual one, which rests on the sound waves.", "Wavevectors q are in the reciprocal axes of the conventional cell. After ≡ comes the shortest equivalent one.", "The remaining notes are on the crystal's structure and ground state.", "Without a U, r²SCAN can turn an insulating oxide or halide with moments into a metal.", "r²SCAN can give a metal moments that are too large, or that the real one lacks, and can choose the wrong order."], "caution": "Some of these results are doubtful; see the notes after them.", "values": {"has_imaginary_modes": false, "highest_frequency_cm-1": 686, "optical_frequencies_at_gamma_cm-1": [41, 41, 45, 45, 52, 58, 58, 65, 65, 69, 69, 74, 78, 78, 103, 107, 110, 110, 117, 126, 126, 126, 126, 145, 160, 160, 165, 203, 215, 215, 228, 228, 248, 254, 256, 256, 272, 316, 316, 355, 355, 378, 378, 385, 395, 454, 454, 454, 465, 465, 643, 673, 679, 679], "frequencies_at_zone_boundary_cm-1": {"q = (1/2, 0, 1/2)": [21, 25, 35, 37, 38, 45, 49, 55, 60, 61, 63, 63, 68, 71, 76, 78, 86, 90, 95, 108, 111, 117, 120, 123, 128, 149, 152, 159, 159, 169, 194, 200, 214, 227, 228, 242, 254, 254, 257, 275, 307, 320, 365, 374, 377, 378, 384, 385, 446, 454, 455, 466, 466, 642, 674, 679, 686], "q = (0, 1/2, 1)": [26, 31, 32, 37, 39, 41, 48, 52, 54, 58, 68, 71, 71, 73, 77, 81, 89, 90, 101, 106, 112, 119, 122, 125, 139, 141, 154, 154, 161, 167, 187, 199, 207, 225, 230, 238, 254, 254, 255, 281, 316, 319, 363, 376, 378, 379, 383, 385, 443, 450, 455, 466, 466, 642, 676, 685, 686], "q = (0, 0, 3/2) ≡ (0, 1, 1/2)": [32, 32, 32, 37, 41, 41, 50, 50, 57, 59, 62, 62, 70, 72, 72, 95, 95, 95, 95, 101, 101, 122, 122, 126, 142, 147, 147, 161, 166, 166, 186, 186, 212, 225, 228, 228, 253, 253, 254, 286, 327, 327, 360, 360, 377, 377, 384, 396, 443, 443, 456, 466, 466, 641, 684, 686, 686]}, "dispersion_cm-1": {"(ζ, 0, 0)": {"ζ = 0": [0, 0, 0, 41, 41, 45, 45, 52, 58, 58, 65, 65, 69, 69, 74, 78, 78, 103, 107, 110, 110, 117, 126, 126, 126, 126, 145, 160, 160, 165, 203, 215, 215, 228, 228, 248, 254, 256, 256, 272, 316, 316, 355, 355, 378, 378, 385, 395, 454, 454, 454, 465, 465, 643, 673, 679, 679], "ζ = 3/4*": [24, 28, 29, 32, 42, 45, 49, 52, 55, 59, 66, 67, 70, 75, 79, 82, 88, 95, 101, 105, 109, 119, 121, 126, 137, 146, 153, 156, 160, 165, 188, 200, 205, 224, 228, 238, 254, 254, 254, 282, 317, 323, 362, 366, 377, 378, 384, 392, 445, 448, 455, 466, 466, 642, 680, 682, 686], "ζ = 3/2": [26, 31, 32, 37, 39, 41, 48, 52, 54, 58, 68, 71, 71, 73, 77, 81, 89, 90, 101, 106, 112, 119, 122, 125, 139, 141, 154, 154, 161, 167, 187, 199, 207, 225, 230, 238, 254, 254, 255, 281, 316, 319, 363, 376, 378, 379, 383, 385, 443, 450, 455, 466, 466, 642, 676, 685, 686]}, "(ζ, ζ, 0)": {"ζ = 0": [0, 0, 0, 41, 41, 45, 45, 52, 58, 58, 65, 65, 69, 69, 74, 78, 78, 103, 107, 110, 110, 117, 126, 126, 126, 126, 145, 160, 160, 165, 203, 215, 215, 228, 228, 248, 254, 256, 256, 272, 316, 316, 355, 355, 378, 378, 385, 395, 454, 454, 454, 465, 465, 643, 673, 679, 679], "ζ = 1/3*": [23, 23, 31, 36, 40, 45, 48, 52, 57, 61, 65, 66, 69, 75, 76, 79, 86, 94, 96, 110, 114, 119, 122, 124, 134, 141, 150, 154, 162, 170, 191, 203, 209, 226, 229, 240, 254, 255, 255, 278, 312, 317, 370, 374, 377, 378, 382, 385, 446, 451, 455, 466, 466, 642, 676, 683, 684], "ζ = 1/2": [26, 31, 32, 37, 39, 41, 48, 52, 54, 58, 68, 71, 71, 73, 77, 81, 89, 90, 101, 106, 112, 119, 122, 125, 139, 141, 154, 154, 161, 167, 187, 199, 207, 225, 230, 238, 254, 254, 255, 281, 316, 319, 363, 376, 378, 379, 383, 385, 443, 450, 455, 466, 466, 642, 676, 685, 686]}, "(0, 0, ζ)": {"ζ = 0": [0, 0, 0, 41, 41, 45, 45, 52, 58, 58, 65, 65, 69, 69, 74, 78, 78, 103, 107, 110, 110, 117, 126, 126, 126, 126, 145, 160, 160, 165, 203, 215, 215, 228, 228, 248, 254, 256, 256, 272, 316, 316, 355, 355, 378, 378, 385, 395, 454, 454, 454, 465, 465, 643, 673, 679, 679], "ζ = 3/4*": [20, 20, 35, 41, 41, 42, 51, 51, 53, 63, 63, 63, 74, 74, 85, 85, 86, 90, 103, 106, 106, 119, 119, 119, 143, 143, 151, 160, 160, 161, 200, 200, 201, 228, 228, 239, 254, 254, 254, 281, 321, 321, 358, 358, 378, 378, 385, 396, 448, 448, 455, 466, 466, 642, 678, 683, 683], "ζ = 3/2": [32, 32, 32, 37, 41, 41, 50, 50, 57, 59, 62, 62, 70, 72, 72, 95, 95, 95, 95, 101, 101, 122, 122, 126, 142, 147, 147, 161, 166, 166, 186, 186, 212, 225, 228, 228, 253, 253, 254, 286, 327, 327, 360, 360, 377, 377, 384, 396, 443, 443, 456, 466, 466, 641, 684, 686, 686]}}, "density_of_states": {"bin_width_cm-1": 40, "percent_of_modes": [8, 19, 12, 10, 6, 7, 7, 3, 1, 10, 0, 9, 0, 0, 0, 0, 4, 3]}, "mean_frequency_cm-1": 225, "mean_frequency_by_element_cm-1": {"Ag": 98, "Si": 532, "F": 263}, "debye_temperature_of_the_mean_frequency_K": 431, "widest_gap_cm-1": 175, "branch_groups": [{"branches": 30, "range_cm-1": [0, 170], "kinetic_energy_percent": {"Ag": 54, "F": 44}}, {"branches": 9, "range_cm-1": [186, 257], "kinetic_energy_percent": {"F": 95}}, {"branches": 1, "range_cm-1": [272, 286], "kinetic_energy_percent": {"F": 69, "Ag": 31}}, {"branches": 2, "range_cm-1": [307, 327], "kinetic_energy_percent": {"F": 78, "Ag": 22}}, {"branches": 6, "range_cm-1": [355, 396], "kinetic_energy_percent": {"F": 91}}, {"branches": 3, "range_cm-1": [443, 456], "kinetic_energy_percent": {"F": 94}}, {"branches": 2, "range_cm-1": [465, 466], "kinetic_energy_percent": {"F": 78, "Si": 22}}, {"branches": 1, "range_cm-1": [641, 643], "kinetic_energy_percent": {"F": 100}}, {"branches": 3, "range_cm-1": [673, 686], "kinetic_energy_percent": {"Si": 62, "F": 38}}], "zero_point_energy_meV_per_atom": 41.8, "vibrational_free_energy_meV_per_atom": {"50 K": 41, "100 K": 35, "200 K": 15, "298 K": -16, "600 K": -149, "1000 K": -383}, "vibrational_entropy_J_per_K_mol_atoms": {"50 K": 6.2, "100 K": 13.9, "200 K": 25.4, "298 K": 33.7, "600 K": 49.9, "1000 K": 62.3}, "isochoric_heat_capacity_J_per_K_mol_atoms": {"50 K": 8.3, "100 K": 13.8, "200 K": 19.4, "298 K": 21.8, "600 K": 24.0, "1000 K": 24.6}, "isochoric_specific_heat_at_298_K_J_per_g_K": 0.459, "mean_on_site_force_constant_N_per_m": {"Ag": 99, "Si": 552, "F": 107}, "rms_displacement_along_one_axis_at_298_K_Å": null, "rms_displacement_along_one_axis_at_0_K_Å": null, "rms_displacement_by_axis_at_298_K_Å": null}, "structure": {"cell": {"a": 9.944, "c": 9.574}, "sites": [["Ag", "18f", 0.044, 0.2471, 0.6547], ["Si", "3a", 0, 0, 0], ["F", "18f", 0.0241, 0.2343, 0.3992], ["F", "18f", 0.0597, 0.1605, 0.8986]], "relaxed_in": "r²SCAN", "starting_structure": "a calculated one from the Open Quantum Materials Database"}, "ground_state": {"method": "r²SCAN", "program": "dft", "energy_above_hull_meV_per_atom": 9, "magnetic_order": "ferromagnetic", "kind_of_order_is_decided_in_this_method": false}, "notes_on_the_results": {"notes": ["The zone's boundary is listed only where a wave doubles the cell. The softest mode there has 73% of its kinetic energy on Ag and 24% on F, and moves the atoms mostly perpendicular to c. F moves furthest.", "Every element moves unusually far, at least in one direction, so the interpolation may have made a sound branch too soft. So the displacements are unsettled and may be far off, and the sums at 50 to 200 K are less sure than the rest.", "It's calculated as a metal, without LO–TO splitting, so if the real crystal has a gap, the top of each band of modes may be too low.", "The forces are those of its calculated ferromagnetic order at 0 K.", "The dispersion's lines are in the reciprocal axes of the conventional cell, and run from Γ up to the wave that doubles the primitive cell. A point with * is interpolated, which is least sure for the lowest branches, and can make a real mode imaginary. Here the interpolation may well make the lowest modes too soft.", "The remaining notes are on the crystal's structure and ground state.", "The magnetic order is undecided, since the lowest states are too close to rank with confidence.", "The ground state's Fermi level lies about 0.3 eV below a gap of about 1.7 eV, with 2 holes between them for every 19 atoms."]}, "run_times": {"this_property": ["r²SCAN single point, 153 runs (spin-polarised): from 11 s (19 atoms, 160 k-points) to 9.2 min (38 atoms, 216 k-points) on 16 vCPUs, summing to 6.9 h.", "phonopy, phonon spectrum and thermal properties from given force constants (19 atoms): 3 s on 4 vCPUs (Intel Xeon).", "phonopy, phonon density of states from given force constants (19 atoms): 2 s on 4 vCPUs (Intel Xeon).", "phonopy, phonon dispersion from given force constants (19 atoms): 2 s on 4 vCPUs (Intel Xeon).", "Together these used 110 vCPU-hours."]}}